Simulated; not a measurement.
{"formula": "NiCu5Al6", "space_group": "Cmmm", "property": "Bader charges", "method": {"name": "r²SCAN, with Bader's analysis of the density", "program": "our DFT code", "known_error": "In our tests on over 100 crystals, our DFT code's and VASP's mean charges of an element differed by 0.01 e in the median, and by about 0.3 e at most, in perchlorates, where our DFT code's match a calculation with all the electrons."}, "notes": ["Sites are numbered by element in the order of the structure's list, and are given only where an element's atoms differ by 0.05 e or more.", "A Bader charge is not an oxidation state: in a salt it's usually smaller, and in an alloy it also counts how the atoms share the space.", "Our own script averages the atoms' charges, and gives any maximum of the density on a bond between two like atoms of a non-metal or metalloid to those atoms.", "Electrons between the atoms, as in an electride, count as an atom's unless the density has a maximum there."], "structure": {"cell": {"a": 4.165, "b": 12.491, "c": 5.842}, "sites": [["Ni", "2a", 0, 0, 0], ["Cu", "2d", 0, 0, 0.5], ["Cu", "4i", 0, 0.3329, 0], ["Cu", "4j", 0, 0.331, 0.5], ["Al", "4l", 0, 0.5, 0.2457], ["Al", "8n", 0, 0.1641, 0.2463]], "relaxed_in": "r²SCAN", "starting_structure": "a calculated one from the Alexandria database"}, "values": {"mean_charges_e": {"Ni": -2.04, "Cu": -1.51, "Al": 1.6}, "charges_of_unlike_sites_e": {"Cu1": -1.47, "Cu2": -1.54, "Cu3": -1.51}, "mean_basin_volumes_Å3": {"Ni": 19.1, "Cu": 17.8, "Al": 7.3}}, "ground_state": {"method": "r²SCAN", "program": "our DFT code", "energy_above_hull_meV_per_atom": 47, "magnetic_order": "none"}, "run_times": {"this_property": ["Our DFT code, r²SCAN single point with Bader charges (12 atoms, 576 k-points): 69 s on 4 vCPUs (AMD EPYC)."]}}